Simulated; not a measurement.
{"formula": "VPt6Au", "space_group": "P4/mmm", "property": "Bader charges", "method": {"name": "r²SCAN, with Bader's analysis of the density", "program": "our DFT code", "known_error": "In our tests on over 100 crystals, our DFT code's and VASP's mean charges of an element differed by 0.01 e in the median, and by about 0.3 e at most, in perchlorates, where our DFT code's match a calculation with all the electrons."}, "notes": ["Sites are numbered by element in the order of the structure's list, and are given only where an element's atoms differ by 0.05 e or more.", "A Bader charge is not an oxidation state: in a salt it's usually smaller, and in an alloy it also counts how the atoms share the space.", "Our own script averages the atoms' charges, and gives any maximum of the density on a bond between two like atoms of a non-metal or metalloid to those atoms.", "Electrons between the atoms, as in an electride, count as an atom's unless the density has a maximum there.", "The values leave out spin–orbit coupling.", "The remaining notes are on the crystal's structure and ground state.", "r²SCAN can give a metal moments that are too large, or that the real one lacks, and can choose the wrong order."], "caution": "The crystal's structure or ground state is in some doubt; see the notes after the results.", "structure": {"cell": {"a": 3.918, "c": 7.937}, "sites": [["V", "1a", 0, 0, 0], ["Pt", "1c", 0.5, 0.5, 0], ["Pt", "1d", 0.5, 0.5, 0.5], ["Pt", "4i", 0, 0.5, 0.2362], ["Au", "1b", 0, 0, 0.5]], "relaxed_in": "r²SCAN", "starting_structure": "a calculated one from the Alexandria database"}, "values": {"mean_charges_e": {"V": 1.47, "Pt": -0.24, "Au": 0.0}, "charges_of_unlike_sites_e": {"Pt1": -0.34, "Pt2": -0.08, "Pt3": -0.26}, "mean_basin_volumes_Å3": {"V": 8.8, "Pt": 16.2, "Au": 15.9}}, "ground_state": {"method": "r²SCAN", "program": "our DFT code", "energy_above_hull_meV_per_atom": 17, "magnetic_order": "antiferromagnetic", "kind_of_order_is_decided_in_this_method": false}, "notes_on_the_results": {"notes": ["The remaining notes are on the crystal's structure and ground state.", "The magnetic order is undecided, since the lowest states are too close to rank with confidence."]}, "run_times": {"this_property": ["Our DFT code, r²SCAN single point with Bader charges (16 atoms, 400 k-points, spin-polarised): 64 s on 16 vCPUs (AMD EPYC)."]}}